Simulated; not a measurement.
{"material": "TiN(001) on Sn-ended Ti₂SnC(0001) (211 MAX structure)", "family": "metal films on conducting carbides and nitrides", "design": {"metal": "TiN(001)", "substrate": "Ti2SnC(0001):Sn"}, "interface": "TiN(001) on Sn-ended Ti₂SnC(0001) (211 MAX structure)", "metal_structure": "rock salt", "model": "A clean film on a clean face, at 0 K. It is strained to a common cell with at least six of its atoms to a layer, and never to a smaller one or a multiple of that, even where the two lattices match, so it usually meets the face at many different sites. The work of adhesion is the work to part them, or twice the metal's surface energy if that is less. The contact angle follows from it by the Young–Dupré equation.", "method": "r²SCAN+rVV10 with PAW at 450 eV, in the DFT code. The learned potential PET-MAD searched for the face's reconstruction and the film's placing, and DFT relaxed the lowest that it found, with the ceramic's lower half held and the film's outer layers rigid. There is no dipole correction. Each material's crystal and surface energy, and an insulator's band edges, were calculated once beforehand, and aren't among this design's timed runs.", "check_against_measurements": {"summary": "The work of adhesion was compared with published wetting, mostly read at second hand (Samsonov 1980, Xiao 1996, Nicholas 1998, Frage 2002, and others). Nearly all is of liquid drops, whose works were divided by 0.78, the median ratio of the liquids' measured tensions to the calculated surface energies. Only six pairs on these crystals were scored, too few for a verdict. Changes between Ag, Cu, Co and Ni on TiN were 0.89 J/m² off, against 1.68 for predicting none. The one change of substrate was 2.7 J/m² off, against a single doubtful angle for Co on ZrN, so the least change is supported only for a change of metal. On TiN and TiC, Ag, Cu, Co and Sn came out 0.5 to 1.2 J/m² too high. Pairs that reacted in the laboratory or were disputed were left out, though some are allowed here, such as Co on TiC. The angle was not scored, and the height is unchecked. Those six are all on the rock salt structure. Two that were found later, Cu on Mo₂C and Ag on Ti₂SnC, were missed by 0.1 and 0.2 J/m². The second was calculated to wet fully, so its value is just twice silver's surface energy. The other structures are unchecked, as are films of Sb, Bi and compounds.", "properties": {"work of adhesion": {"bar": "missed, with an error in a change of 1.30 J/m² where at most 0.45 was allowed, on 4 independent changes where 8 were needed", "least_change_taken_as_resolved": "1.5 J/m²"}}}, "known_limit": "The work to part is the strained film's, while the metal's surface energy is the unstrained one. The contact angle, the cap on the work of adhesion and any interface energy therefore mix the two, and may be biased where the strain changes the film's area by over 5%, as it does in this cell. The size of that bias wasn't calculated.", "warnings": ["This face's ending names its highest atoms, or an ionic crystal's highest cation, which needn't make up its whole outer plane.", "The film is perfectly ordered, and none of its elements is let gather at a face. Its contact angle is only formal."], "work_of_adhesion_J_per_m2": 1.48, "work_to_part_J_per_m2": 1.48, "work_to_part_before_sides_relax_J_per_m2": 1.98, "work_to_part_by_PET_MAD_J_per_m2": 0.91, "given_back_as_sides_relax_J_per_m2": {"film": 0.42, "ceramic": 0.08}, "contact_angle_degrees": 100, "metal_surface_energy_J_per_m2": 1.78, "ceramic_surface_energy_mean_of_both_faces_J_per_m2": 2.21, "first_layer_above_highest_ceramic_atom_angstrom": 2.9, "first_layer_to_nearest_ceramic_atom": {"N–Ti": {"least_angstrom": 5.32, "mean_angstrom": 5.45, "film_atoms": 11, "film_atoms_near_the_least": 11, "near_means_within_angstrom": 0.35}, "N–C": {"least_angstrom": 6.45, "mean_angstrom": 6.54, "film_atoms": 11, "film_atoms_near_the_least": 11, "near_means_within_angstrom": 0.35}, "N–Sn": {"least_angstrom": 3.06, "mean_angstrom": 3.24, "film_atoms": 11, "film_atoms_near_the_least": 10, "near_means_within_angstrom": 0.35}, "Ti–Ti": {"least_angstrom": 5.29, "mean_angstrom": 5.42, "film_atoms": 11, "film_atoms_near_the_least": 11, "near_means_within_angstrom": 0.35}, "Ti–C": {"least_angstrom": 6.36, "mean_angstrom": 6.49, "film_atoms": 11, "film_atoms_near_the_least": 11, "near_means_within_angstrom": 0.35}, "Ti–Sn": {"least_angstrom": 2.94, "mean_angstrom": 3.03, "film_atoms": 11, "film_atoms_near_the_least": 11, "near_means_within_angstrom": 0.35}}, "in_the_top_angstrom_of_a_cell_of_the_bare_face": "1 Sn", "area_angstrom2": 103.5, "film_principal_strains": [0.0564, -0.002], "angle_as_laid_between_film_shortest_in_plane_bond_and_face_shortest_repeat_degrees": 3.2, "k_mesh": [3, 3, 1], "crystals": ["Ti₂SnC is indexed in P63/mmc, with a = 3.156 Å, c = 13.692 Å, as DFT relaxed it. It started from the Materials Project's entry mp-3871, which PET-MAD relaxed first."], "structure_relaxed_by_PET_MAD": {"cell_angstrom": [[-9.468, 0.0, 0.0], [3.156, -10.933, 0.0], [0.0, 0.0, 31.743]], "elements": ["Ti", "Ti", "Ti", "Ti", "Ti", "Ti", "Ti", "Ti", "Ti", "Ti", "Ti", "Ti", "C", "C", "C", "C", "C", "C", "C", "C", "C", "C", "C", "C", "Ti", "Ti", "Ti", "Ti", "Ti", "Ti", "Ti", "Ti", "Ti", "Ti", "Ti", "Ti", "Sn", "Sn", "Sn", "Sn", "Sn", "Sn", "Sn", "Sn", "Sn", "Sn", "Sn", "Sn", "Ti", "Ti", "Ti", "Ti", "Ti", "Ti", "Ti", "Ti", "Ti", "Ti", "Ti", "Ti", "C", "C", "C", "C", "C", "C", "C", "C", "C", "C", "C", "C", "Ti", "Ti", "Ti", "Ti", "Ti", "Ti", "Ti", "Ti", "Ti", "Ti", "Ti", "Ti", "Sn", "Sn", "Sn", "Sn", "Sn", "Sn", "Sn", "Sn", "Sn", "Sn", "Sn", "Sn", "Ti", "Ti", "Ti", "Ti", "Ti", "Ti", "Ti", "Ti", "Ti", "Ti", "Ti", "N", "N", "N", "N", "N", "N", "N", "N", "N", "N", "N", "Ti", "Ti", "Ti", "Ti", "Ti", "Ti", "Ti", "Ti", "Ti", "Ti", "Ti", "N", "N", "N", "N", "N", "N", "N", "N", "N", "N", "N", "Ti", "Ti", "Ti", "Ti", "Ti", "Ti", "Ti", "Ti", "Ti", "Ti", "Ti", "N", "N", "N", "N", "N", "N", "N", "N", "N", "N", "N", "Ti", "Ti", "Ti", "Ti", "Ti", "Ti", "Ti", "Ti", "Ti", "Ti", "Ti", "N", "N", "N", "N", "N", "N", "N", "N", "N", "N", "N"], "positions_angstrom": [[-4.734, -6.378, 5.5], [-6.312, -3.644, 5.5], [-7.89, -0.911, 5.5], [-1.578, -6.378, 5.5], [-3.156, -3.644, 5.5], [-4.734, -0.911, 5.5], [-3.156, -9.111, 5.5], [1.578, -6.378, 5.5], [0.0, -3.644, 5.5], [-1.578, -0.911, 5.5], [0.0, -9.111, 5.5], [-6.312, -9.111, 5.5], [-4.734, -8.2, 6.545], [-6.312, -5.466, 6.545], [-7.89, -2.733, 6.545], [-1.578, -8.2, 6.545], [-3.156, -5.466, 6.545], [-4.734, -2.733, 6.545], [-6.312, 0.0, 6.545], [1.578, -8.2, 6.545], [0.0, -5.466, 6.545], [-1.578, -2.733, 6.545], [-3.156, 0.0, 6.545], [-9.468, 0.0, 6.545], [-3.156, -7.288, 7.696], [-4.734, -4.555, 7.696], [-6.312, -1.822, 7.696], [0.0, -7.288, 7.696], [-1.578, -4.555, 7.696], [-3.156, -1.822, 7.696], [-1.578, -10.022, 7.696], [-6.312, -7.288, 7.696], [-7.89, -4.555, 7.696], [0.0, -1.822, 7.696], [1.578, -10.022, 7.696], [-4.734, -10.022, 7.696], [-4.734, -6.378, 10.012], [-6.312, -3.644, 10.012], [-7.89, -0.911, 10.012], [-1.578, -6.378, 10.012], [-3.156, -3.644, 10.012], [-4.734, -0.911, 10.012], [-3.156, -9.111, 10.012], [1.578, -6.378, 10.012], [0.0, -3.644, 10.012], [-1.578, -0.911, 10.012], [0.0, -9.111, 10.012], [-6.312, -9.111, 10.012], [-3.152, -7.286, 12.359], [-4.737, -4.554, 12.362], [-6.322, -1.821, 12.342], [0.013, -7.281, 12.352], [-1.59, -4.56, 12.357], [-3.166, -1.819, 12.346], [-1.572, -10.013, 12.34], [-6.297, -7.279, 12.363], [-7.893, -4.555, 12.353], [-0.017, -1.824, 12.345], [1.588, -10.011, 12.347], [-4.734, -10.017, 12.347], [-4.719, -8.199, 13.482], [-6.305, -5.456, 13.486], [-7.911, -2.736, 13.46], [-1.562, -8.2, 13.466], [-3.159, -5.469, 13.486], [-4.746, -2.724, 13.47], [-6.318, -0.002, 13.451], [1.604, -8.185, 13.476], [-0.002, -5.47, 13.474], [-1.602, -2.734, 13.467], [-3.155, 0.013, 13.457], [-0.006, 0.0, 13.464], [-4.723, -6.378, 14.629], [-6.33, -3.62, 14.595], [-7.912, -0.921, 14.571], [-1.574, -6.398, 14.604], [-3.184, -3.638, 14.613], [-4.74, -0.885, 14.573], [-3.132, -9.13, 14.585], [1.598, -6.359, 14.607], [-0.035, -3.656, 14.586], [-1.603, -0.903, 14.586], [0.039, -9.091, 14.579], [-6.287, -9.112, 14.607], [-3.174, -7.422, 17.015], [-4.85, -4.538, 17.021], [-6.351, -1.73, 17.012], [0.089, -7.159, 17.008], [-1.77, -4.667, 17.014], [-3.271, -1.828, 17.014], [-1.377, -9.931, 16.98], [-6.271, -7.289, 17.021], [-7.957, -4.401, 17.002], [-0.217, -1.944, 16.992], [1.721, -10.038, 17.008], [-4.664, -10.143, 16.993], [-2.931, -18.245, 19.991], [-7.0, -10.247, 19.967], [-4.141, -11.135, 19.89], [-4.856, -14.412, 19.941], [-5.795, -17.32, 19.958], [-6.685, -20.261, 19.937], [-7.757, -13.245, 19.947], [-8.633, -16.215, 19.961], [-0.059, -19.149, 19.958], [-10.621, -12.394, 19.93], [-2.01, -15.323, 19.987], [-1.944, -20.183, 19.974], [-5.92, -12.211, 19.967], [-3.013, -13.399, 19.974], [-3.902, -16.3, 19.981], [-4.808, -19.243, 19.981], [-8.814, -11.296, 19.973], [-6.751, -15.269, 19.978], [-7.666, -18.245, 19.978], [-2.254, -10.284, 19.967], [-9.626, -14.292, 19.98], [-1.046, -17.243, 19.984], [-1.038, -17.256, 22.053], [-1.919, -20.228, 22.045], [-2.218, -10.301, 22.014], [-3.054, -13.293, 22.013], [-3.921, -16.273, 22.052], [-4.802, -19.251, 22.045], [-5.918, -12.266, 22.015], [-6.774, -15.268, 22.032], [-7.657, -18.248, 22.041], [-8.808, -11.3, 22.032], [-9.642, -14.272, 22.045], [-2.92, -18.251, 22.035], [-6.947, -10.29, 22.015], [-4.068, -11.284, 21.985], [-4.911, -14.284, 21.998], [-5.787, -17.267, 22.013], [-6.663, -20.247, 21.995], [-7.775, -13.275, 21.994], [-8.641, -16.256, 22.015], [-0.052, -19.234, 22.014], [-10.662, -12.298, 21.99], [-2.041, -15.282, 22.033], [-2.914, -18.25, 24.131], [-6.931, -10.299, 24.131], [-4.062, -11.293, 24.131], [-4.923, -14.275, 24.131], [-5.783, -17.256, 24.131], [-6.644, -20.238, 24.131], [-7.792, -13.281, 24.131], [-8.653, -16.262, 24.131], [-0.045, -19.244, 24.131], [-10.661, -12.287, 24.131], [-2.054, -15.269, 24.131], [-1.91, -20.238, 24.131], [-5.927, -12.287, 24.131], [-3.058, -13.281, 24.131], [-3.918, -16.262, 24.131], [-4.779, -19.244, 24.131], [-8.796, -11.293, 24.131], [-6.788, -15.268, 24.131], [-7.648, -18.25, 24.131], [-2.197, -10.299, 24.131], [-9.657, -14.275, 24.131], [-1.049, -17.256, 24.131], [-1.049, -17.256, 26.243], [-1.91, -20.238, 26.243], [-2.197, -10.299, 26.243], [-3.058, -13.281, 26.243], [-3.918, -16.262, 26.243], [-4.779, -19.244, 26.243], [-5.927, -12.287, 26.243], [-6.788, -15.269, 26.243], [-7.648, -18.25, 26.243], [-8.796, -11.293, 26.243], [-9.657, -14.275, 26.243], [-2.914, -18.25, 26.243], [-6.931, -10.299, 26.243], [-4.062, -11.293, 26.243], [-4.923, -14.275, 26.243], [-5.783, -17.256, 26.243], [-6.644, -20.238, 26.243], [-7.792, -13.281, 26.243], [-8.653, -16.262, 26.243], [-0.045, -19.244, 26.243], [-10.661, -12.287, 26.243], [-2.054, -15.269, 26.243]]}, "structure_relaxed_by_DFT": {"cell_angstrom": [[-9.468, 0.0, 0.0], [3.156, -10.933, 0.0], [0.0, 0.0, 31.743]], "elements": ["Ti", "Ti", "Ti", "Ti", "Ti", "Ti", "Ti", "Ti", "Ti", "Ti", "Ti", "Ti", "C", "C", "C", "C", "C", "C", "C", "C", "C", "C", "C", "C", "Ti", "Ti", "Ti", "Ti", "Ti", "Ti", "Ti", "Ti", "Ti", "Ti", "Ti", "Ti", "Sn", "Sn", "Sn", "Sn", "Sn", "Sn", "Sn", "Sn", "Sn", "Sn", "Sn", "Sn", "Ti", "Ti", "Ti", "Ti", "Ti", "Ti", "Ti", "Ti", "Ti", "Ti", "Ti", "Ti", "C", "C", "C", "C", "C", "C", "C", "C", "C", "C", "C", "C", "Ti", "Ti", "Ti", "Ti", "Ti", "Ti", "Ti", "Ti", "Ti", "Ti", "Ti", "Ti", "Sn", "Sn", "Sn", "Sn", "Sn", "Sn", "Sn", "Sn", "Sn", "Sn", "Sn", "Sn", "Ti", "Ti", "Ti", "Ti", "Ti", "Ti", "Ti", "Ti", "Ti", "Ti", "Ti", "N", "N", "N", "N", "N", "N", "N", "N", "N", "N", "N", "Ti", "Ti", "Ti", "Ti", "Ti", "Ti", "Ti", "Ti", "Ti", "Ti", "Ti", "N", "N", "N", "N", "N", "N", "N", "N", "N", "N", "N", "Ti", "Ti", "Ti", "Ti", "Ti", "Ti", "Ti", "Ti", "Ti", "Ti", "Ti", "N", "N", "N", "N", "N", "N", "N", "N", "N", "N", "N", "Ti", "Ti", "Ti", "Ti", "Ti", "Ti", "Ti", "Ti", "Ti", "Ti", "Ti", "N", "N", "N", "N", "N", "N", "N", "N", "N", "N", "N"], "positions_angstrom": [[-4.734, -6.378, 5.5], [-6.312, -3.644, 5.5], [-7.89, -0.911, 5.5], [-1.578, -6.378, 5.5], [-3.156, -3.644, 5.5], [-4.734, -0.911, 5.5], [-3.156, -9.111, 5.5], [1.578, -6.378, 5.5], [0.0, -3.644, 5.5], [-1.578, -0.911, 5.5], [0.0, -9.111, 5.5], [-6.312, -9.111, 5.5], [-4.734, -8.2, 6.545], [-6.312, -5.466, 6.545], [-7.89, -2.733, 6.545], [-1.578, -8.2, 6.545], [-3.156, -5.466, 6.545], [-4.734, -2.733, 6.545], [-6.312, 0.0, 6.545], [1.578, -8.2, 6.545], [0.0, -5.466, 6.545], [-1.578, -2.733, 6.545], [-3.156, 0.0, 6.545], [-9.468, 0.0, 6.545], [-3.156, -7.288, 7.696], [-4.734, -4.555, 7.696], [-6.312, -1.822, 7.696], [0.0, -7.288, 7.696], [-1.578, -4.555, 7.696], [-3.156, -1.822, 7.696], [-1.578, -10.022, 7.696], [-6.312, -7.288, 7.696], [-7.89, -4.555, 7.696], [0.0, -1.822, 7.696], [1.578, -10.022, 7.696], [-4.734, -10.022, 7.696], [-4.734, -6.378, 10.012], [-6.312, -3.644, 10.012], [-7.89, -0.911, 10.012], [-1.578, -6.378, 10.012], [-3.156, -3.644, 10.012], [-4.734, -0.911, 10.012], [-3.156, -9.111, 10.012], [1.578, -6.378, 10.012], [0.0, -3.644, 10.012], [-1.578, -0.911, 10.012], [0.0, -9.111, 10.012], [-6.312, -9.111, 10.012], [-3.146, -7.288, 12.328], [-4.728, -4.55, 12.33], [-6.317, -1.82, 12.319], [0.018, -7.279, 12.323], [-1.581, -4.558, 12.327], [-3.157, -1.818, 12.32], [-1.567, -10.015, 12.315], [-6.292, -7.278, 12.33], [-7.883, -4.551, 12.326], [-0.009, -1.824, 12.322], [1.594, -10.013, 12.32], [-4.729, -10.022, 12.323], [-4.712, -8.197, 13.45], [-6.294, -5.449, 13.454], [-7.9, -2.737, 13.439], [-1.56, -8.201, 13.437], [-3.148, -5.465, 13.452], [-4.733, -2.72, 13.442], [-6.318, -0.004, 13.431], [1.611, -8.182, 13.443], [0.007, -5.469, 13.444], [-1.587, -2.731, 13.439], [-3.149, 0.015, 13.433], [-0.0, 0.003, 13.443], [-4.713, -6.371, 14.569], [-6.309, -3.614, 14.554], [-7.91, -0.926, 14.54], [-1.567, -6.396, 14.552], [-3.162, -3.634, 14.56], [-4.737, -0.884, 14.53], [-3.131, -9.132, 14.542], [1.608, -6.353, 14.556], [-0.019, -3.657, 14.544], [-1.594, -0.9, 14.542], [0.043, -9.088, 14.53], [-6.282, -9.104, 14.554], [-3.165, -7.406, 16.933], [-4.771, -4.536, 16.935], [-6.339, -1.697, 16.956], [0.094, -7.174, 16.923], [-1.704, -4.661, 16.931], [-3.258, -1.823, 16.922], [-1.374, -9.918, 16.921], [-6.267, -7.266, 16.942], [-7.902, -4.4, 16.928], [-0.21, -1.954, 16.938], [1.71, -10.018, 16.926], [-4.68, -10.117, 16.919], [-2.955, -18.263, 19.879], [-7.032, -10.26, 19.844], [-4.16, -11.11, 19.762], [-4.851, -14.504, 19.818], [-5.824, -17.384, 19.836], [-6.697, -20.306, 19.796], [-7.793, -13.228, 19.788], [-8.642, -16.19, 19.832], [-0.072, -19.104, 19.835], [-10.631, -12.422, 19.795], [-2.004, -15.347, 19.867], [-1.967, -20.173, 19.886], [-5.943, -12.157, 19.881], [-3.022, -13.48, 19.888], [-3.924, -16.324, 19.887], [-4.823, -19.245, 19.892], [-8.825, -11.301, 19.868], [-6.761, -15.275, 19.881], [-7.685, -18.25, 19.878], [-2.283, -10.301, 19.877], [-9.645, -14.32, 19.876], [-1.068, -17.266, 19.893], [-1.056, -17.274, 21.945], [-1.931, -20.236, 21.931], [-2.243, -10.313, 21.887], [-3.082, -13.307, 21.875], [-3.931, -16.292, 21.944], [-4.812, -19.257, 21.94], [-5.927, -12.276, 21.875], [-6.782, -15.269, 21.908], [-7.67, -18.265, 21.924], [-8.826, -11.309, 21.915], [-9.658, -14.292, 21.932], [-2.936, -18.263, 21.922], [-6.965, -10.296, 21.895], [-4.086, -11.292, 21.863], [-4.928, -14.297, 21.877], [-5.803, -17.285, 21.892], [-6.68, -20.263, 21.866], [-7.792, -13.286, 21.859], [-8.656, -16.262, 21.889], [-0.068, -19.24, 21.892], [-10.681, -12.312, 21.858], [-2.053, -15.301, 21.916], [-2.93, -18.262, 24.01], [-6.947, -10.311, 24.01], [-4.078, -11.305, 24.01], [-4.939, -14.286, 24.01], [-5.799, -17.268, 24.01], [-6.66, -20.25, 24.01], [-7.808, -13.292, 24.01], [-8.668, -16.274, 24.01], [-0.061, -19.256, 24.01], [-10.677, -12.299, 24.01], [-2.069, -15.28, 24.01], [-1.926, -20.25, 24.01], [-5.943, -12.299, 24.01], [-3.074, -13.292, 24.01], [-3.934, -16.274, 24.01], [-4.795, -19.256, 24.01], [-8.812, -11.305, 24.01], [-6.804, -15.28, 24.01], [-7.664, -18.262, 24.01], [-2.213, -10.311, 24.01], [-9.673, -14.286, 24.01], [-1.065, -17.268, 24.01], [-1.065, -17.268, 26.122], [-1.926, -20.25, 26.122], [-2.213, -10.311, 26.122], [-3.074, -13.292, 26.122], [-3.934, -16.274, 26.122], [-4.795, -19.256, 26.122], [-5.943, -12.299, 26.122], [-6.804, -15.28, 26.122], [-7.664, -18.262, 26.122], [-8.812, -11.305, 26.122], [-9.673, -14.286, 26.122], [-2.93, -18.262, 26.122], [-6.947, -10.311, 26.122], [-4.078, -11.305, 26.122], [-4.939, -14.286, 26.122], [-5.799, -17.268, 26.122], [-6.66, -20.25, 26.122], [-7.808, -13.292, 26.122], [-8.668, -16.274, 26.122], [-0.061, -19.256, 26.122], [-10.677, -12.299, 26.122], [-2.069, -15.28, 26.122]]}, "run_times": ["search of a film's placings with PET-MAD (184 atoms): 88 s on 16 vCPUs (AMD EPYC).", "r²SCAN+rVV10 relaxation of a slab, 5 runs (88 to 184 atoms): 41 to 1,067 s each on 16 vCPUs (AMD EPYC, Intel Xeon)."]}